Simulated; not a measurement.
{"formula": "CrRh3", "space_group": "Pm-3m", "property": "orbital make-up of the electronic states", "method": {"name": "r²SCAN, with Löwdin's projections of the states", "program": "our DFT code", "known_error": "In our tests on 61 crystals, our DFT code and VASP agreed within 0.05 eV on a centre and 1 point on a share nine times in ten, but another choice of orbitals often changes a share by 10 to 60% of itself, and typically moves a centre by 0.1 eV, or by 0.3 for an early metal's d and 0.7 for a metal's p."}, "notes": ["Our DFT code projects the states on free atoms' orbitals, made orthogonal by Löwdin's method, and our own script averages over energy, so counts and shares are approximate.", "A shell's centre is the mean energy of the middle 80% of its filled states, over all its element's atoms, and its marks are the means around their 10% and 90% points. Its count includes its share of the bonds, so a formally empty shell has one too.", "Energies are from the Fermi level, and states are counted down to −12 eV, or −17 for Cr 3d. A shell may have gaps between its marks, so its centre is a mean and needn't be a level. Weight in a distant band can pull a mark far out, and the centre too.", "Densities of states are of both spins, and are converged to about 5%, except beside narrow peaks and in dips. Those at the Fermi level are averaged over about 0.1 eV, so beside a steep edge they take in its tail.", "The rest of the states lies in shells that aren't named, such as most elements' outer s, or in no orbital, as between the atoms. Most metals' empty p shells aren't projected on, so their neighbours' counts and shares take in part of that weight.", "The remaining notes are on the crystal's structure and ground state.", "r²SCAN can give a metal moments that are too large, or that the real one lacks, and can choose the wrong order."], "structure": {"cell": {"a": 3.784}, "sites": [["Cr", "1a", 0, 0, 0], ["Rh", "3c", 0, 0.5, 0.5]], "relaxed_in": "r²SCAN", "starting_structure": "a calculated one from the Materials Project"}, "values": {"filled_shells": {"Cr 3d": {"electrons_per_atom": 4.9, "centre_eV": -2.39, "lower_mark_eV": -5.0, "upper_mark_eV": -0.6}, "Rh 4d": {"electrons_per_atom": 8.2, "centre_eV": -3.07, "lower_mark_eV": -5.3, "upper_mark_eV": -0.8}}, "states_at_the_fermi_level_per_eV_per_atom": 0.95, "mean_states_per_eV_per_atom_in_ranges_from_the_fermi_level": {"−1.5 to 0 eV": 1.19, "−0.3 to 0 eV": 0.88, "0 to 0.3 eV": 0.99, "0 to 1.5 eV": 0.91}, "shares_at_the_fermi_level_percent": {"Rh 4d": 71, "Cr 3d": 21, "the rest": 8}, "states_at_the_fermi_level_per_eV_per_atom_of_its_element": {"Cr 3d": 0.8, "Rh 4d": 0.89}}, "ground_state": {"method": "r²SCAN", "program": "our DFT code", "energy_above_hull_meV_per_atom": 0, "magnetic_order": "antiferromagnetic"}, "notes_on_the_results": {"notes": ["Within 1.5 eV of the Fermi level the density of states, per eV and atom and averaged over about 0.1 eV, is highest (1.66) at the lower end of that range. Within 1.5 eV of the Fermi level it is lowest (0.40) at +1.35 eV.", "The remaining notes are on the crystal's structure and ground state.", "An estimate puts this formula's other structure higher. It rests on a stored DFT result in our DFT code's r²SCAN."]}, "run_times": {"this_property": ["Our DFT code, r²SCAN single point with density of states (8 atoms, 8×8×8 k-mesh, 15×15×15 k-mesh for the density of states, spin-polarised): 24 s on 16 vCPUs (Intel Xeon)."]}}